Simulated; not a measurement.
{"formula": "K6Yb3P5S20", "space_group": "C2/c", "property": "relaxed structure and ground state", "method": {"name": "r²SCAN+D3", "program": "dft", "in_general": "The crystal is relaxed with density functional theory in a plane-wave PAW code, using r²SCAN+D3, with spin. That is r²SCAN, a meta-GGA functional, with the D3(BJ) correction for dispersion forces. DFT starts from a learned potential's guess (PET-MAD or PET-OMat) where that lies near the starting structure, and from the starting structure too where the guess goes far. A few collinear magnetic orders are tried wherever a moment survives, and the relaxation keeps the starting symmetry unless such an order lowers it. All this is at 0 K, for perfectly ordered crystals, without zero-point energy, spin–orbit coupling or a Hubbard U. D3 adds an attraction between pairs of atoms, whose strength goes by their elements and their numbers of neighbours. It is used with Becke–Johnson damping and without its three-body term. D4 has one, but its pair terms differ too, since they depend on charges and have other fitted numbers. In the binding between layers, chains or molecules, that difference outweighed the triples in about half of 38 crystals that we compared. For some elements the pairs' strength can change abruptly with the number of neighbours, which put steps of up to 75 meV per atom in the energies of their measured crystals as we scaled the cells. Such steps turned up with Cr, Mn, Fe, Co, Ni, Ge, Mo, Tc, Ru, Pd, In, Sn, W, Re, Tl and Pb, though seldom with some of them.", "caveats": ["r²SCAN binds trivalent Yb too weakly, by about 0.6 eV for each Yb atom beyond its usual error, and divalent YbCl₂ by 0.4, in our tests against measurement. It also puts Yb's filled 4f levels too high, which narrows the gap of a compound of divalent Yb or closes it."]}, "notes": ["r²SCAN binds trivalent Yb too weakly, by about 0.6 eV for each Yb atom beyond its usual error, and divalent YbCl₂ by 0.4, in our tests against measurement. It also puts Yb's filled 4f levels too high, which narrows the gap of a compound of divalent Yb or closes it."], "values": {"volume_Å3_per_atom": 27.52, "density_g_per_cm3": 2.75, "formation_energy_eV_per_atom": -1.167, "band_gap_eV": 0.16, "least_direct_gap_eV": 0.16, "magnetic_order": "ferrimagnetic", "net_spin_moment_μB_per_formula_unit": 1.0, "largest_atomic_spin_moment_μB": 0.75}, "structure": {"cell": {"a": 26.954, "b": 12.526, "c": 25.12, "beta": 118.03}, "sites": [["K", "8f", 0.0305, 0.1802, 0.0212], ["K", "8f", 0.0704, 0.2135, 0.2271], ["K", "8f", 0.0727, 0.1975, 0.7303], ["K", "8f", 0.1662, 0.3307, 0.5779], ["K", "8f", 0.1781, 0.4032, 0.3628], ["K", "8f", 0.2155, 0.295, 0.0739], ["Yb", "8f", 0.014, 0.4854, 0.8765], ["Yb", "8f", 0.1282, 0.0095, 0.4419], ["Yb", "8f", 0.2347, 0.0384, 0.2451], ["P", "8f", 0.0689, 0.2652, 0.4103], ["P", "8f", 0.0857, 0.2601, 0.9075], ["P", "8f", 0.126, 0.4512, 0.6919], ["P", "8f", 0.1685, -0.0037, 0.5978], ["P", "8f", 0.1811, 0.0316, 0.3413], ["S", "8f", 0.0247, 0.1263, 0.3908], ["S", "8f", 0.0364, 0.1316, 0.8996], ["S", "8f", 0.0446, 0.3608, 0.4608], ["S", "8f", 0.0513, 0.3497, 0.3332], ["S", "8f", 0.0545, 0.3427, 0.8276], ["S", "8f", 0.0682, 0.3624, 0.6219], ["S", "8f", 0.0811, 0.4597, 0.2225], ["S", "8f", 0.0868, 0.3658, 0.9709], ["S", "8f", 0.0938, 0.0472, 0.5314], ["S", "8f", 0.0987, 0.0297, 0.3206], ["S", "8f", 0.1521, 0.2303, 0.4536], ["S", "8f", 0.1629, 0.2011, 0.9313], ["S", "8f", 0.1598, 0.1358, 0.1416], ["S", "8f", 0.1715, 0.4552, 0.1644], ["S", "8f", 0.1811, 0.3572, 0.7605], ["S", "8f", 0.1949, 0.0964, 0.7993], ["S", "8f", 0.2006, 0.1677, 0.3079], ["S", "8f", 0.208, 0.1131, 0.661], ["S", "8f", 0.2154, 0.0399, 0.0559], ["S", "8f", 0.2301, 0.0278, 0.4321]], "relaxed_in": "r²SCAN+D3", "starting_structure": "a measured one from the Crystallography Open Database", "before_relaxation": {"space_group": "C2/c", "cell": {"a": 27.12, "b": 12.551, "c": 25.193, "beta": 118.94}, "sites": [["K", "8f", 0.0308, 0.1786, 0.0217], ["K", "8f", 0.0686, 0.2107, 0.2303], ["K", "8f", 0.0722, 0.2054, 0.732], ["K", "8f", 0.1682, 0.3326, 0.577], ["K", "8f", 0.1779, 0.4018, 0.3624], ["K", "8f", 0.2178, 0.2899, 0.0736], ["Yb", "8f", 0.0141, 0.4903, 0.8775], ["Yb", "8f", 0.125, 0.0062, 0.4374], ["Yb", "8f", 0.2327, 0.0302, 0.2434], ["P", "8f", 0.0674, 0.2624, 0.4078], ["P", "8f", 0.0831, 0.2621, 0.9056], ["P", "8f", 0.1267, 0.4623, 0.69], ["P", "8f", 0.1697, 0.0006, 0.5947], ["P", "8f", 0.1773, 0.0278, 0.3362], ["S", "8f", 0.021, 0.1267, 0.3848], ["S", "8f", 0.0341, 0.1338, 0.8969], ["S", "8f", 0.0454, 0.356, 0.4604], ["S", "8f", 0.0503, 0.3509, 0.332], ["S", "8f", 0.0505, 0.3483, 0.8263], ["S", "8f", 0.0679, 0.3733, 0.6204], ["S", "8f", 0.0821, 0.4445, 0.2177], ["S", "8f", 0.0863, 0.3658, 0.9706], ["S", "8f", 0.0935, 0.0479, 0.5278], ["S", "8f", 0.0951, 0.0302, 0.3158], ["S", "8f", 0.1503, 0.2248, 0.4515], ["S", "8f", 0.1599, 0.2024, 0.9277], ["S", "8f", 0.163, 0.1311, 0.1393], ["S", "8f", 0.1736, 0.4496, 0.1634], ["S", "8f", 0.1819, 0.3695, 0.7601], ["S", "8f", 0.1911, 0.1003, 0.7954], ["S", "8f", 0.1958, 0.1628, 0.3013], ["S", "8f", 0.2087, 0.1166, 0.6585], ["S", "8f", 0.2154, 0.0325, 0.0523], ["S", "8f", 0.2264, 0.0249, 0.4279]]}}, "measured": ["The calculation began from the structure of COD 4112969 (Journal of the American Chemical Society, 2004, doi:10.1021/ja0474648)."], "notes_on_the_results": {"notes": ["Relaxed K₆Yb₃P₅S₂₀: space group C2/c, 136 atoms in the primitive cell, 27.52 Å³ per atom, 2.75 g/cm³", "Neighbours: K1 has 7 S at 3.19 to 3.42 Å [1 more S at 4.03 Å]. K2 has 6 S at 3.07 to 3.40 Å [1 more S at 4.03 Å]. K3 has 7 S at 3.18 to 3.53 Å. K4 has 8 S (7 at 3.22 to 3.42 and 1 at 3.95 Å) [1 more S at 4.43 Å]. K5 has 7 S (6 at 3.13 to 3.45 and 1 at 3.98 Å) [1 more S at 4.39 Å]. K6 has 8 S at 3.23 to 3.62 Å [1 more S at 4.22 Å]. Yb1 and Yb3 have 6 S at 2.68 to 2.74 Å. Yb2 has 8 S at 2.77 to 2.88 Å. P1, P2, P3, P4 and P5 have 4 S at 2.01 to 2.07 Å. S1, S2, S3, S5, S6, S7, S8, S11, S12, S13, S14, S16, S18 and S20 have 1 P at 2.01 to 2.06 Å, 1 Yb at 2.68 to 2.88 Å and 2 K at 3.07 to 3.62 Å. S4 and S17 have 1 P at 2.06 to 2.07 Å, 1 Yb at 2.70 to 2.74 Å and 3 K at 3.17 to 3.43 Å. S9 has 1 P at 2.02 Å, 1 Yb at 2.85 Å and 3 K (1 at 3.27, 1 at 3.40 and 1 at 3.95 Å). S10 has 1 P at 2.03 Å, 1 Yb at 2.77 Å and 2 K at 3.12 and 3.50 Å. S15 has 1 P at 2.04 Å, 1 Yb at 2.68 Å and 2 K at 3.32 and 3.98 Å. S19 has 1 P at 2.04 Å, 1 Yb at 2.79 Å and 2 K at 3.13 and 3.23 Å. The shortest K–P distance is 3.78 Å.", "DFT ends in this structure both from the starting structure and from a learned potential's guess.", "Formation energy: −1.167 eV per atom, from bcc K (space group Im-3m), fcc Yb (space group Fm-3m), black P (space group Cmce; measured enthalpies usually start from red P or else from white P, which lies higher) and orthorhombic S₈ (space group Fddd).", "Magnetism: undecided, since a doubled cell would be over our limit of 160 atoms, and so no order that alternates from cell to cell was tried. The results here are for the lowest order that was found without doubling the cell, which is ferrimagnetic, with a net moment of 1.00 μB per formula unit (μ₀M = 0.012 T). There too, the lowest states are too close to rank with confidence. Spins are parallel out to 6.66 Å, and opposed in all of the Yb1–Yb2 pairs at 6.77 Å and in all of the Yb2–Yb3 pairs at 6.79 Å. The moments within atomic spheres, whose radii are about 0.4 of each atom's shortest bond and so grow with it, are Yb1 0.74, Yb2 −0.75, Yb3 0.75 μB.", "This is the lowest state found from 63 collinear starts (two more did not converge). On the structure relaxed from parallel spins, rougher runs with fewer k-points give the states these energies in meV per Yb, by the share of pairs that are opposed: half of Yb1–Yb1 at 6.04 Å, half at 6.60 Å and all of Yb1–Yb2 at 6.77 Å, −0.3; none of Yb1–Yb1 at 6.04 Å, all at 6.60 Å and all of Yb1–Yb2 at 6.77 Å, −0.3; this order (none of Yb1–Yb1 at 6.04 Å, none at 6.60 Å and all of Yb1–Yb2 at 6.77 Å), −0.3; all of Yb1–Yb1 at 6.04 Å, all at 6.60 Å and half of Yb1–Yb2 at 6.77 Å, −0.2; parallel, 0. With each relaxed and with the full k-points, the lowest of them no longer lies lower. The list leaves out further states, from −0.2 up.", "Band gap (r²SCAN+D3): 0.16 eV, direct, at Γ. Both edges belong to the minority spin. The conduction bands are as low at the zone-boundary point k = (0.5, 0.5, −0.5), to within 0.01 eV. Here k is in the reciprocal axes of the conventional cell."]}, "run_times": {"this_calculation": ["The learned potential PET-MAD, first guess at the structure, which DFT may not use (136 atoms): 44 s on 4 vCPUs (AMD EPYC).", "r²SCAN+D3 single point, with its SCF unconverged, 58 runs (136 atoms, spin-polarised): from 11 min (4 k-points, light settings) to 3.8 h (12 k-points) on 16 vCPUs, summing to 34 h.", "r²SCAN+D3 single point, with its SCF unconverged, 6 runs (136 atoms, spin-polarised): from 67 min to 2.1 h (both of those: 24 k-points) on 32 vCPUs, summing to 9.2 h.", "r²SCAN+D3 single point, 58 runs (136 atoms, spin-polarised): from 10 min (4 k-points, light settings) to 17 h (12 k-points) on 32 vCPUs, summing to 113 h.", "r²SCAN+D3 single point, 10 runs (136 atoms, 4 k-points, light settings): from 2.2 min to 24 min (spin-polarised) on 16 vCPUs (AMD EPYC), summing to 2.3 h.", "r²SCAN+D3 relaxation, with its SCF unconverged, 2 runs (136 atoms, 12 k-points, spin-polarised): 23 to 28 min each on 32 vCPUs (AMD EPYC).", "r²SCAN+D3 relaxation, with its SCF unconverged (136 atoms, 3 k-points, spin-polarised): 31 min on 16 vCPUs (Intel Xeon).", "r²SCAN+D3 relaxation, 3 runs (136 atoms, spin-polarised): from 1.7 h (3 k-points, 6 steps) to 7.0 h (12 k-points, 9 steps) on 32 vCPUs (AMD EPYC), summing to 15 h.", "r²SCAN+D3 single point, out of memory, 5 runs (136 atoms, spin-polarised): from 1 s to 5 s (both of those: 4 k-points, light settings) on 32 vCPUs (AMD EPYC), summing to 18 s.", "r²SCAN+D3 single point with band energies, with its SCF unconverged, 2 runs (136 atoms, 12 k-points, spin-polarised): 18 min (bands at 14 k-points) and 20 min (bands at 33 k-points) on 32 vCPUs (AMD EPYC).", "r²SCAN+D3 single point with band energies, 2 runs (136 atoms, 12 k-points, spin-polarised): 48 min (bands at 33 k-points) and 73 min (bands at 14 k-points) on 32 vCPUs (AMD EPYC).", "s-dftd3, D3 dispersion energies at several volumes (136 atoms): 2 s on 4 vCPUs (Intel Xeon).", "Together these used 5063 vCPU-hours."]}}